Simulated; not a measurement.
{"formula": "BaTi2O5", "space_group": "Pnma", "property": "band gap", "method": {"name": "HSE06, without phonons or spin–orbit coupling, but for the values that name the coupling", "program": "dft", "known_error": "In our tests on 35 oxides of early transition metals to which it gave over 4 eV, HSE06's gap was always wider than the measured one, mostly an edge of absorption, by 1.0 eV on average."}, "notes": ["HSE06's band edges were sought on its k-mesh, at points where the ground state's bands lie at or near their edges, and where its own levels pointed to a narrower gap. So a place that symmetry doesn't fix is usually taken from those bands, and is only rough.", "Coordinates of k are in the reciprocal axes of the conventional cell."], "values": {"band_gap_eV": 4.54, "gap_type": "indirect", "valence_top_at": "near k = (0.39, 0.45, 0.28)", "conduction_bottom_at": "Γ", "least_direct_gap_eV": 4.74, "least_direct_gap_at": "Γ", "band_gap_with_spin_orbit_eV": 4.54}, "measured": ["Measured on BaTi2O5 (C2): band gap 3.4 eV (single crystal, optical absorption edge).", "Measured on BaTi2O5 (C2): optical gap 3.4 eV (roughly, at an unstated temperature, from the optical absorption edge, on a single crystal)."], "structure": {"cell": {"a": 10.31, "b": 3.918, "c": 10.913}, "sites": [["Ba", "4c", 0.05, 0.25, 0.177], ["Ti", "4c", 0.1469, 0.25, 0.5923], ["Ti", "4c", 0.2662, 0.25, 0.8974], ["O", "4c", 0.0996, 0.25, 0.9247], ["O", "4c", 0.1991, 0.25, 0.4169], ["O", "4c", 0.2655, 0.25, 0.7201], ["O", "4c", 0.3258, 0.25, 0.0694], ["O", "4c", 0.4895, 0.25, 0.8507]], "relaxed_in": "r²SCAN", "starting_structure": "a calculated one from the Materials Project"}, "ground_state": {"method": "r²SCAN", "program": "dft", "energy_above_hull_meV_per_atom": 1, "band_gap_eV": 3.3, "magnetic_order": "none"}, "notes_on_the_results": {"notes": ["Spin–orbit coupling doesn't change the gap in r²SCAN on this structure, and so is taken not to change HSE06's."]}, "run_times": {"this_property": ["HSE06 single point with band energies (32 atoms, 12 k-points, bands at 1 k-point): 1.9 min on 16 vCPUs (AMD EPYC).", "r²SCAN+SOC single point with band energies (32 atoms, 24 k-points, with a search for the band edges): 44 min on 16 vCPUs (AMD EPYC).", "Together these used 12 vCPU-hours.", "Of these, the runs added for a study of the band edges with spin–orbit coupling used 12 vCPU-hours."]}}